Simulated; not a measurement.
{"formula": "Zn6VO4(PO4)3", "space_group": "P1", "property": "orbital make-up of the electronic states", "method": {"name": "r²SCAN, with Löwdin's projections of the states", "program": "our DFT code", "known_error": "In our tests on 61 crystals, our DFT code and VASP agreed within 0.05 eV on a centre and 1 point on a share nine times in ten, but another choice of orbitals often changes a share by 10 to 60% of itself, and typically moves a centre by 0.1 eV, or by 0.3 for an early metal's d and 0.7 for a metal's p."}, "notes": ["Our DFT code projects the states on free atoms' orbitals, made orthogonal by Löwdin's method, and our own script averages over energy, so counts and shares are approximate.", "A shell's centre is the mean energy of the middle 80% of its filled states, over all its element's atoms, and its marks are the means around their 10% and 90% points. Its count includes its share of the bonds, so a formally empty shell has one too.", "What a shell has below the lowest energy that is counted, as in the 2s bands of N, O and F, is left out, so its count can be short.", "In our tests against measurement (in arXiv:1505.05245 and arXiv:2007.11150), r²SCAN put the d states of Zn and Cd 1.6 to 3.2 eV too high.", "Energies are from the valence-band top, and states are counted down to −12 eV, or −17 for Zn 3d. A shell may have gaps between its marks, so its centre is a mean and needn't be a level. Weight in a distant band can pull a mark far out, and the centre too.", "The shares of the highest filled and the lowest empty state are means over any states that are degenerate with them. Those within 0.3 eV can differ, since a flatter band nearby can outweigh that state.", "The rest of the states lies in shells that aren't named, such as most elements' outer s, or in no orbital, as between the atoms. Most metals' empty p shells aren't projected on, so their neighbours' counts and shares take in part of that weight.", "The remaining notes are on the crystal's structure and ground state.", "In our tests on thirteen oxides of pentavalent V, the gap in r²SCAN was from 13% narrower than the measured one to 30% wider, and more often wider."], "values": {"filled_shells": {"Zn 3d": {"electrons_per_atom": 9.9, "centre_eV": -4.02, "lower_mark_eV": -5.5, "upper_mark_eV": -1.9}, "V 3d": {"electrons_per_atom": 2.9, "centre_eV": -3.05, "lower_mark_eV": -5.0, "upper_mark_eV": -1.6}, "P 3p": {"electrons_per_atom": 1.0, "centre_eV": -5.11, "lower_mark_eV": -6.4, "upper_mark_eV": -2.1}, "O 2p": {"electrons_per_atom": 5.1, "centre_eV": -2.79, "lower_mark_eV": -6.4, "upper_mark_eV": -0.4}}, "shares_within_0.3_eV_of_the_valence_band_top_percent": {"O 2p": 87, "Zn 3d": 11, "the rest": 1}, "shares_within_0.3_eV_of_the_conduction_band_bottom_percent": {"V 3d": 67, "O 2p": 25, "the rest": 7}, "shares_of_the_highest_filled_state_percent": {"O 2p": 86, "Zn 3d": 13, "the rest": 1}, "shares_of_the_lowest_empty_state_percent": {"V 3d": 67, "O 2p": 22, "Zn 3d": 1, "the rest": 10}}, "structure": {"cell": {"a": 5.323, "b": 8.305, "c": 8.361, "alpha": 74.06, "beta": 71.95, "gamma": 89.96}, "sites": [["Zn", "1a", 0, 0, 0], ["Zn", "1a", 0.0181, 0.466, 0.6331], ["Zn", "1a", 0.3714, 0.9214, 0.2596], ["Zn", "1a", 0.5797, 0.5081, 0.9887], ["Zn", "1a", 0.9057, 0.9586, 0.627], ["Zn", "1a", 0.9702, 0.4393, 0.2464], ["V", "1a", 0.3995, 0.2421, 0.39], ["P", "1a", 0.1358, 0.6871, 0.8657], ["P", "1a", 0.5656, 0.1793, 0.8752], ["P", "1a", 0.8088, 0.7451, 0.3808], ["O", "1a", 0.0413, 0.8613, 0.2231], ["O", "1a", 0.0338, 0.8656, 0.8357], ["O", "1a", 0.1657, 0.6335, 0.7027], ["O", "1a", 0.2455, 0.0415, 0.4345], ["O", "1a", 0.2663, 0.3151, 0.5611], ["O", "1a", 0.2661, 0.1815, 0.9314], ["O", "1a", 0.3289, 0.3766, 0.2096], ["O", "1a", 0.3839, 0.6917, 0.9183], ["O", "1a", 0.5739, 0.7372, 0.3154], ["O", "1a", 0.6366, 0.0666, 0.0383], ["O", "1a", 0.6896, 0.1185, 0.7163], ["O", "1a", 0.6938, 0.3622, 0.8342], ["O", "1a", 0.7308, 0.2409, 0.3341], ["O", "1a", 0.7538, 0.8056, 0.5417], ["O", "1a", 0.9083, 0.5656, 0.4214], ["O", "1a", 0.9125, 0.5653, 0.0258]], "relaxed_in": "r²SCAN", "starting_structure": "a calculated one from the Materials Project"}, "ground_state": {"method": "r²SCAN", "program": "our DFT code", "energy_above_hull_meV_per_atom": 5, "magnetic_order": "none"}, "run_times": {"this_property": ["Our DFT code, r²SCAN single point with density of states (26 atoms, 80 k-points, 616-point k-mesh for the density of states): 2.8 min on 16 vCPUs (AMD EPYC)."]}}